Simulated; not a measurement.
{"formula": "Ba2SrGa2As4", "space_group": "C2/m", "property": "phonon spectrum", "method": {"name": "harmonic phonons by finite displacements in r²SCAN+rVV10", "program": "The DFT code for the forces and phonopy 4.13 for the interpolation, with our own scripts for the force constants and sums", "known_error": "In our tests of r²SCAN on insulators without moments, the highest optical frequency at Γ, without any longitudinal shift, was typically 1.3% from the measured one (91 crystals) and the entropy at 298 K 1.2% (62), with nine in ten within about 6 and 4%, but one soft polar mode was 30% too low."}, "notes": ["The force constants are from frozen waves at 6 distinct wavevectors, on a superlattice that is at least 8 Å across.", "The band gap in r²SCAN+rVV10 is too small for Born charges, so the LO–TO splitting is left out near Γ, and the top of each band of modes may be too low. So may the highest frequency, and any gap between the bands may be too wide or not be real.", "On a superlattice under 10 Å across the displacements may be off by 5% or more, since it has few of the long waves on which they rest.", "The sums over the modes are given whether or not the crystal survives to each temperature, and leave out anharmonicity and thermal expansion.", "An instability between the calculated wavevectors could be missed, as could a weak one to a uniform strain.", "The Debye temperature is that of a Debye spectrum with the same mean frequency, and can lie far from the usual one, which rests on the sound waves.", "The dispersion's lines are in the reciprocal axes of the conventional cell, and run from Γ up to the wave that doubles the primitive cell. A point with * is interpolated, which is least sure for the lowest branches, and can make a real mode imaginary. On a superlattice under 10 Å across, a low mode with * can be off by half or more, as one was in our test of HfVGe. Without the LO–TO splitting, its longitudinal modes may be too low at ζ = 0, and any interpolated point is less sure.", "Wavevectors q are in the reciprocal axes of the conventional cell."], "caution": "Some of these results are doubtful; see the notes after them.", "structure": {"cell": {"a": 16.206, "b": 4.212, "c": 7.814, "beta": 110.04}, "sites": [["Ba", "4i", 0.1275, 0, 0.5511], ["Sr", "2a", 0, 0, 0], ["Ga", "4i", 0.3325, 0, 0.0261], ["As", "4i", 0.2122, 0, 0.1787], ["As", "4i", 0.4736, 0, 0.2663]], "relaxed_in": "r²SCAN+rVV10", "starting_structure": "a calculated one from the Alexandria database"}, "values": {"has_imaginary_modes": false, "highest_frequency_cm-1": 259, "optical_frequencies_at_gamma_cm-1": [59, 60, 67, 72, 83, 83, 85, 95, 100, 112, 112, 120, 136, 150, 154, 156, 158, 161, 164, 172, 174, 191, 245, 248], "frequencies_at_zone_boundary_cm-1": {"q = (0, 0, 1/2)": [30, 36, 53, 53, 55, 70, 70, 75, 83, 87, 93, 96, 110, 115, 127, 138, 142, 154, 157, 159, 160, 165, 173, 178, 197, 247, 256], "q = (1, 0, 0)": [37, 44, 45, 56, 70, 71, 73, 76, 79, 85, 89, 103, 105, 114, 120, 134, 150, 156, 157, 159, 160, 168, 176, 181, 196, 248, 259], "q = (1, 0, 1/2)": [42, 44, 52, 52, 58, 65, 69, 71, 78, 89, 99, 101, 109, 111, 122, 137, 147, 155, 158, 159, 159, 169, 172, 182, 199, 238, 257], "q = (1/2, 1/2, 1/2)": [55, 59, 67, 71, 79, 80, 88, 93, 96, 100, 101, 109, 116, 118, 128, 135, 149, 151, 164, 166, 168, 171, 178, 185, 186, 232, 236], "q = (1/2, 1/2, 0)": [56, 66, 67, 71, 79, 85, 85, 91, 92, 99, 101, 105, 118, 127, 128, 131, 151, 152, 164, 165, 168, 171, 177, 187, 188, 229, 239]}, "dispersion_cm-1": {"(ζ, 0, 0)": {"ζ = 0": [0, 0, 0, 59, 60, 67, 72, 83, 83, 85, 95, 100, 111, 112, 120, 136, 150, 154, 156, 158, 161, 164, 172, 174, 191, 245, 248], "ζ = 1/2*": [24, 24, 42, 57, 60, 69, 72, 79, 81, 83, 97, 100, 110, 113, 121, 135, 149, 155, 157, 159, 161, 166, 170, 180, 194, 245, 254], "ζ = 1": [37, 44, 45, 56, 70, 71, 73, 76, 79, 85, 89, 103, 105, 114, 120, 134, 150, 156, 157, 159, 160, 168, 176, 181, 196, 248, 259]}, "(0, ζ, 0)": {"ζ = 0": [0, 0, 0, 59, 60, 67, 72, 83, 83, 85, 95, 100, 111, 112, 120, 136, 150, 154, 156, 158, 161, 164, 172, 174, 191, 245, 248], "ζ = 1/2*": [56, 67, 67, 70, 80, 85, 87, 88, 91, 98, 101, 107, 117, 127, 129, 130, 149, 155, 163, 165, 168, 171, 176, 187, 189, 229, 239], "ζ = 1": [37, 44, 45, 56, 70, 71, 73, 76, 79, 85, 89, 103, 105, 114, 120, 134, 150, 156, 157, 159, 160, 168, 176, 181, 196, 248, 259]}, "(0, 0, ζ)": {"ζ = 0": [0, 0, 0, 59, 60, 67, 72, 83, 83, 85, 95, 100, 111, 112, 120, 136, 150, 154, 156, 158, 161, 164, 172, 174, 191, 245, 248], "ζ = 1/4*": [19, 19, 45, 56, 58, 67, 71, 73, 86, 89, 94, 97, 110, 115, 124, 137, 146, 154, 158, 158, 160, 165, 172, 177, 194, 246, 252], "ζ = 1/2": [30, 36, 53, 53, 55, 70, 70, 75, 83, 87, 93, 96, 110, 115, 127, 138, 142, 154, 157, 159, 160, 165, 173, 178, 197, 247, 256]}}, "density_of_states": {"bin_width_cm-1": 20, "percent_of_modes": [0, 2, 8, 15, 14, 12, 8, 11, 18, 5, 0, 3, 4]}, "mean_frequency_cm-1": 126, "mean_frequency_by_element_cm-1": {"Ba": 78, "Sr": 123, "Ga": 148, "As": 139}, "debye_temperature_of_the_mean_frequency_K": 241, "widest_gap_cm-1": 27, "branch_groups": [{"branches": 25, "range_cm-1": [0, 200], "kinetic_energy_percent": {"As": 45, "Ba": 24, "Ga": 19, "Sr": 12}}, {"branches": 2, "range_cm-1": [227, 259], "kinetic_energy_percent": {"Ga": 57, "As": 41}}], "zero_point_energy_meV_per_atom": 23.3, "vibrational_free_energy_meV_per_atom": {"50 K": 22, "100 K": 17, "200 K": -9, "298 K": -45, "600 K": -201, "1000 K": -469}, "vibrational_entropy_J_per_K_mol_atoms": {"50 K": 5.9, "100 K": 16.3, "200 K": 31.0, "298 K": 40.5, "600 K": 57.6, "1000 K": 70.2}, "isochoric_heat_capacity_J_per_K_mol_atoms": {"50 K": 10.7, "100 K": 18.8, "200 K": 23.1, "298 K": 24.1, "600 K": 24.7, "1000 K": 24.9}, "isochoric_specific_heat_at_298_K_J_per_g_K": 0.27, "mean_on_site_force_constant_N_per_m": {"Ba": 55, "Sr": 86, "Ga": 105, "As": 96}, "rms_displacement_along_one_axis_at_298_K_Å": {"Ba": 0.113, "Sr": 0.1, "Ga": 0.102, "As": 0.1}, "rms_displacement_along_one_axis_at_0_K_Å": {"Ba": 0.042, "Sr": 0.043, "Ga": 0.045, "As": 0.044}, "rms_displacement_by_axis_at_298_K_Å": {"Ba": {"a": 0.111, "b": 0.11, "c": 0.116}, "Sr": {"a": 0.101, "b": 0.095, "c": 0.101}, "Ga": {"a": 0.1, "b": 0.101, "c": 0.11}, "As": {"a": 0.1, "b": 0.098, "c": 0.105}}}, "ground_state": {"method": "r²SCAN+rVV10", "program": "dft", "energy_above_hull_meV_per_atom": 20, "magnetic_order": "none"}, "notes_on_the_results": {"notes": ["With so small a gap the electrons are smeared by 0.15 eV, as a metal's are, which can put some of them across it.", "The zone's boundary is listed only where a wave doubles the cell. The softest mode there has 38% of its kinetic energy on As, 27% on Ba, 22% on Ga and 13% on Sr, and moves the atoms mostly along b.", "The remaining notes are on the crystal's structure and ground state.", "In r²SCAN+rVV10, a gap as narrow as this crystal's is often half the real one, or less."]}, "run_times": {"this_property": ["r²SCAN+rVV10 single point, 81 runs: from 25 s (9 atoms, 288 k-points) to 2.5 min (18 atoms, 144 k-points) on 16 vCPUs (Intel Xeon), summing to 91 min.", "phonopy, phonon spectrum and thermal properties from given force constants (9 atoms): 2 s on 4 vCPUs (AMD EPYC).", "phonopy, phonon density of states from given force constants (9 atoms): 1 s on 4 vCPUs (AMD EPYC).", "phonopy, phonon dispersion from given force constants (9 atoms): 2 s on 4 vCPUs (AMD EPYC).", "Together these used 24 vCPU-hours."]}}